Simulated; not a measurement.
{"formula": "BaTiGeO5", "space_group": "C2/c", "property": "lattice thermal conductivity", "of": {"temperature_K": 300}, "method": {"name": "harmonic phonons by finite displacements in r²SCAN", "program": "Our DFT code for the forces and phonopy 4.13 for the interpolation, with our own scripts for the force constants and sums", "known_error": "In our tests of r²SCAN, 11 of 136 crystals with a measured structure had an imaginary mode, and in 7 crystals whose lowest mode was at 20i to 73i cm⁻¹, VASP's lay within 9 cm⁻¹ of it."}, "notes": ["The remaining notes are on the crystal's structure and ground state.", "In a wide-gap oxide of Ti, V, Nb, Ta, Mo or W, the gap in r²SCAN is typically 0 to 15% below the measured edge of absorption, by our tests."], "caution": "Some of these results are doubtful; see the notes after them.", "structure": {"cell": {"a": 6.971, "b": 9.321, "c": 7.29, "beta": 113.1}, "sites": [["Ba", "4e", 0, 0.3322, 0.25], ["Ti", "4a", 0, 0, 0], ["Ge", "4e", 0, 0.6919, 0.25], ["O", "4e", 0, 0.0511, 0.25], ["O", "8f", 0.0903, 0.1993, 0.6025], ["O", "8f", 0.1985, 0.4225, 0.9094]], "relaxed_in": "r²SCAN", "starting_structure": "a calculated one from the Alexandria database"}, "values": {"conductivity_W_per_m_K": null}, "ground_state": {"method": "r²SCAN", "program": "our DFT code", "energy_above_hull_meV_per_atom": 33, "magnetic_order": "none"}, "notes_on_the_results": {"notes": ["No conductivity was calculated, since the Boltzmann equation needs every phonon to be real.", "There are imaginary modes at 3 of the 6 wavevectors that were calculated. The lowest calculated mode is 167i cm⁻¹ at Γ. It has 73% of its kinetic energy on Ti and 24% on O, and moves the atoms mostly along c. Ti moves furthest. So the crystal would distort at 0 K, unless zero-point motion prevents it. Heat can make such a structure stable, which harmonic phonons can't show."]}, "run_times": {"this_property": ["Our DFT code, r²SCAN single point (16 atoms, 96 k-points): 19 s on 4 vCPUs (AMD EPYC).", "Our DFT code, r²SCAN single point, 122 runs: from 6 s (16 atoms, 96 k-points) to 29 s (32 atoms, 48 k-points) on 16 vCPUs (AMD EPYC), summing to 36 min.", "Our DFT code, r²SCAN DFPT permittivity and Born charges with their ground state (16 atoms, 45 k-points, further k-points of its own for the field's response): 18 s on 16 vCPUs (AMD EPYC).", "phonopy, phonon spectrum and thermal properties from given force constants (16 atoms): 5 s on 4 vCPUs (AMD EPYC).", "phonopy, phonon density of states from given force constants (16 atoms): 3 s on 4 vCPUs (AMD EPYC).", "Together these used 9.6 vCPU-hours."]}}